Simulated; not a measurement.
{"formula": "C18H14AuCl2PSe", "space_group": "P-1", "property": "orbital make-up of the electronic states", "method": {"name": "r²SCAN+rVV10, with Löwdin's projections of the states", "program": "our DFT code", "known_error": "In our tests on 61 crystals, our DFT code and VASP agreed within 0.05 eV on a centre and 1 point on a share nine times in ten, but another choice of orbitals often changes a share by 10 to 60% of itself, and typically moves a centre by 0.1 eV, or by 0.3 for an early metal's d and 0.7 for a metal's p."}, "notes": ["Our DFT code projects the states on free atoms' orbitals, made orthogonal by Löwdin's method, and our own script averages over energy, so counts and shares are approximate.", "A shell's centre is the mean energy of the middle 80% of its filled states, over all its element's atoms, and its marks are the means around their 10% and 90% points. Its count includes its share of the bonds, so a formally empty shell has one too.", "Energies are from the valence-band top, and states are counted down to −12 eV, or −17 for C 2p, P 3p, Se 4p and Cl 3p. A shell may have gaps between its marks, so its centre is a mean and needn't be a level. Weight in a distant band can pull a mark far out, and the centre too.", "The shares of the highest filled and the lowest empty state are means over any states that are degenerate with them. Those within 0.3 eV can differ, since a flatter band nearby can outweigh that state.", "The rest of the states lies in shells that aren't named, such as most elements' outer s, or in no orbital, as between the atoms. Most metals' empty p shells aren't projected on, so their neighbours' counts and shares take in part of that weight.", "These states are calculated without spin–orbit coupling, which would split Au 5d and Se 4p.", "The remaining notes are on the crystal's structure and ground state.", "In a crystal of molecules, the gap in r²SCAN+rVV10 was typically 35 to 45% narrower than by G₀W₀ in our tests."], "structure": {"cell": {"a": 7.923, "b": 9.183, "c": 12.477, "alpha": 80.19, "beta": 76.78, "gamma": 88.57}, "sites": [["Au", "2i", 0.1471, 0.1417, 0.3145], ["C", "2i", 0.1134, 0.337, 0.8878], ["C", "2i", 0.1228, 0.2737, 0.7925], ["C", "2i", 0.1141, 0.8111, 0.3371], ["C", "2i", 0.1262, 0.6627, 0.3836], ["C", "2i", 0.1655, 0.9258, 0.3853], ["C", "2i", 0.1892, 0.6268, 0.4795], ["C", "2i", 0.2089, 0.8655, 0.0906], ["C", "2i", 0.2295, 0.887, 0.481], ["C", "2i", 0.2386, 0.4399, 0.8885], ["C", "2i", 0.238, 0.9907, 0.0078], ["C", "2i", 0.2404, 0.7388, 0.5277], ["C", "2i", 0.2589, 0.3121, 0.6984], ["C", "2i", 0.3107, 0.7401, 0.0783], ["C", "2i", 0.3658, 0.9896, 0.9109], ["C", "2i", 0.3724, 0.4798, 0.7947], ["C", "2i", 0.3825, 0.4155, 0.7], ["C", "2i", 0.4369, 0.7397, 0.9808], ["C", "2i", 0.4626, 0.8634, 0.897], ["P", "2i", 0.0353, 0.8592, 0.2129], ["H", "2i", 0.0088, 0.3078, 0.9611], ["H", "2i", 0.0871, 0.5757, 0.3449], ["H", "2i", 0.1618, 0.0887, 0.02], ["H", "2i", 0.198, 0.5117, 0.5157], ["H", "2i", 0.2295, 0.4888, 0.9627], ["H", "2i", 0.2673, 0.2619, 0.6245], ["H", "2i", 0.2712, 0.9715, 0.5202], ["H", "2i", 0.2895, 0.7119, 0.603], ["H", "2i", 0.2903, 0.6432, 0.1434], ["H", "2i", 0.39, 0.0874, 0.8469], ["H", "2i", 0.4699, 0.5611, 0.7938], ["H", "2i", 0.4405, 0.1388, 0.1796], ["H", "2i", 0.4876, 0.4467, 0.6274], ["H", "2i", 0.5174, 0.6437, 0.9699], ["Se", "2i", 0.0749, 0.9209, 0.7763], ["Cl", "2i", 0.1317, 0.3844, 0.2124], ["Cl", "2i", 0.3492, 0.2267, 0.4018]], "relaxed_in": "r²SCAN+rVV10", "starting_structure": "a measured one from the Crystallography Open Database"}, "values": {"filled_shells": {"Au 5d": {"electrons_per_atom": 9.1, "centre_eV": -3.68, "lower_mark_eV": -5.5, "upper_mark_eV": -1.4}, "C 2p": {"electrons_per_atom": 3.1, "centre_eV": null, "lower_mark_eV": null, "upper_mark_eV": -0.9}, "P 3p": {"electrons_per_atom": 2.7, "centre_eV": null, "lower_mark_eV": null, "upper_mark_eV": -2.7}, "H 1s": {"electrons_per_atom": 0.7, "centre_eV": -5.47, "lower_mark_eV": -9.6, "upper_mark_eV": -2.8}, "Se 4p": {"electrons_per_atom": 4.3, "centre_eV": -1.92, "lower_mark_eV": -5.4, "upper_mark_eV": 0.0}, "Cl 3p": {"electrons_per_atom": 5.5, "centre_eV": -1.38, "lower_mark_eV": -4.1, "upper_mark_eV": -0.5}}, "shares_within_0.3_eV_of_the_valence_band_top_percent": {"Se 4p": 55, "C 2p": 21, "Cl 3p": 15, "Au 5d": 5, "the rest": 2}, "shares_within_0.3_eV_of_the_conduction_band_bottom_percent": {"Au 5d": 24, "Se 4p": 21, "Cl 3p": 21, "C 2p": 20, "P 3p": 2, "H 1s": 1, "the rest": 12}, "shares_of_the_highest_filled_state_percent": {"Se 4p": 58, "C 2p": 19, "Cl 3p": 16, "Au 5d": 4, "the rest": 2}, "shares_of_the_lowest_empty_state_percent": {"Au 5d": 23, "C 2p": 21, "Cl 3p": 20, "Se 4p": 19, "P 3p": 2, "H 1s": 1, "the rest": 13}}, "ground_state": {"method": "r²SCAN+rVV10", "program": "our DFT code", "energy_above_hull_meV_per_atom": 175, "magnetic_order": "none"}, "notes_on_the_results": {"notes": ["Part of C 2p lies far down, among the s bands, which pull its lower mark down to −11.2 eV, and can pull its centre too, which comes out at −4.83 eV, so neither is given as a value.", "Part of P 3p lies far down, among the s bands, which pull its lower mark down to −13.4 eV, and can pull its centre too, which comes out at −6.32 eV, so neither is given as a value."]}, "run_times": {"this_property": ["Our DFT code, r²SCAN+rVV10 single point with density of states (74 atoms, 36 k-points, 240-point k-mesh for the density of states): 9.9 min on 16 vCPUs (Intel Xeon)."]}}